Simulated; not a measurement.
{"property": "migration barrier, by several methods", "host": "Al2O3", "host_structure": "θ-phase", "defect": "interstitial Ar", "charge": 0, "unpaired_electrons": 0, "definition": "The highest point of the lowest path that was found on which the guest can travel without end in at least one direction, counted from the defect's lowest form (a form is a relaxed local minimum), at a fixed charge and spin. As for diffusion in equilibrium, the path needn't pass through that form, though a guest that starts there has to get out of it first. The guest may take a host atom's site while that atom stays beside it (within 3.3 Å for the lowest form, unless the path has a lower one, and about 4.7 Å on the way, or 0.3 Å more in the larger cell). It leaves out the energy to form the defect, and any trapping at others. That path is r²SCAN's, for travel along [0 1 0]. Only this charge was tried. It needn't be the stable one at a given Fermi level.", "in_every_method": "The structures are r²SCAN's, in fixed supercells on the host's r²SCAN lattice, and the other methods' values are at those. A method shares the doubts of those that it builds on. There is no zero-point, thermal or spin–orbit term, and the two functionals have no added dispersion term. The values are for supercells with no spin polarisation, and a state with opposite moments on two parts of the defect can be lower.", "check_against_measurements": "The only measured barriers of interstitials in oxides were of H, Li and He in TiO₂, SnO₂ and In₂O₃. The methods agreed far better with each other than with those. The search can miss a lower form or path, which no later method would mend, and a measured barrier can include trapping or be along a harder direction.", "methods": [{"method": "r²SCAN", "program": "dft", "how": "Plane-wave PAW DFT, on the host's r²SCAN lattice, with the supercell fixed and all atoms free. Forms were relaxed from many starts and joined by climbing-image elastic bands, in r²SCAN at 420 eV, in 100 sites with one mean-value k-point. The search then went on from its low forms and hops in 240 sites with the Γ point. In all it took 101 relaxations and 73 bands in r²SCAN. r²SCAN's barrier is from single points on the deciding structures, at 520 eV with one mean-value k-point. Those runs were made earlier, and aren't among the times below.", "known_error": "It missed 5 measured barriers in oxides by 0.42 eV on average (at worst 1.16 too low).", "barrier_eV": 0.36}, {"method": "HSE06", "program": "dft", "how": "r²SCAN's value, plus the change from r²SCAN to HSE06 in self-consistent single points, in 100 sites at 520 eV with one mean-value k-point.", "known_error": "It missed 5 measured barriers in oxides by 0.44 eV on average (at worst 1.17 too low).", "barrier_eV": 0.36}, {"method": "RPA+ on r²SCAN's orbitals", "program": "dft", "how": "r²SCAN's value, plus the change from r²SCAN to exact exchange with random-phase correlation and a local short-range correction, evaluated once on r²SCAN's orbitals. That is for the whole cell of 100 sites at 500 eV, without the cores' correlation, at the one k-point (½, ½, 0).", "known_error": "It missed 5 measured barriers in oxides by 0.47 eV on average (at worst 1.16 too low). Another k-point moved its change by up to 0.24 eV in a test with a small gap, and by 0.03 or less in four others.", "barrier_eV": 0.36, "each_run_with_its_scf": ["9.6 minutes on 32 vCPUs, with 18 GiB", "10.8 minutes on 32 vCPUs, with 18 GiB"]}, {"method": "RPA+ on HSE06's orbitals", "program": "dft", "how": "HSE06's value, plus the change from HSE06 to exact exchange with random-phase correlation and a local short-range correction, evaluated once on HSE06's orbitals. That is for the whole cell of 100 sites at 500 eV, without the cores' correlation, at the one k-point (½, ½, 0).", "known_error": "It missed 5 measured barriers in oxides by 0.47 eV on average (at worst 1.16 too low). Other k-points moved its change by up to 0.05 eV in five hops in Si and Ge.", "barrier_eV": 0.36, "each_run_with_its_scf": ["11.8 minutes on 32 vCPUs, with 27 GiB", "12.8 minutes on 32 vCPUs, with 28 GiB"]}, {"method": "CCSD(T) embedded in RPA+", "program": "dft", "how": "The value in RPA+ on HSE06's orbitals, plus the change when coupled cluster with singles, doubles and perturbative triples replaces it for 80 electrons on and around 1 Ar, 9 O and 6 Al, in the same cell and at the same k-point. It keeps about 8 to 11 virtual natural orbitals for each occupied one, with an MP2 correction for more. The rest of the crystal stays in RPA+.", "known_error": "It missed 5 measured barriers in oxides by 0.46 eV on average (at worst 1.13 too low). A larger region or more virtual orbitals moved it by up to 0.03 eV in five simple closed-shell hops.", "barrier_eV": 0.37, "each_run_with_its_scf_and_rpa": ["86.4 minutes on 60 vCPUs, with 46 GiB", "65.9 minutes on 60 vCPUs, with 46 GiB"]}], "warnings_in_those_runs": {"correlation_precision": "With these settings, the correlated method runs partly below double precision."}, "structures": {"about": "r²SCAN's places in the smaller cell, in Å, of the atoms near the change, at the minimum and then at the saddle, where like atoms are paired by nearness. The saddle needn't lie beside the minimum, so the arrows needn't show a single hop, and an atom's periodic image may be nearer to the guest than the place that is shown. A star marks CCSD(T)'s region.", "unit_cell_ang": [[11.807, 0.0, 0.0], [0.0, 2.909, 0.0], [-1.365, 0.0, 5.451]], "supercell_ang": [[4.539, -7.273, 5.451], [-4.539, -7.273, -5.451], [2.729, 0.0, -10.903]], "atoms": ["Ar* 0.00 0.00 0.00 → 0.00 0.72 0.39", "O* -1.50 1.53 0.99 → -2.04 1.54 1.01", "Al* -1.74 1.50 -0.77 → -1.87 1.50 -0.82", "Al* -1.57 2.94 2.11 → -1.66 2.96 2.14", "Al* -1.65 0.00 2.16 → -1.74 -0.05 2.21", "Al* -4.30 1.48 1.50 → -4.12 1.50 1.49", "O* 2.21 0.00 -0.20 → 2.04 -0.09 -0.23", "O* -3.42 2.96 1.83 → -3.50 3.08 1.96", "Al* 1.89 0.00 1.60 → 1.88 -0.05 1.60", "O* -1.50 -1.53 1.00 → -1.33 -1.44 1.00", "O* -3.45 0.00 1.84 → -3.52 -0.11 1.91", "Al* -1.74 -1.50 -0.77 → -1.66 -1.47 -0.73", "O* -1.69 1.42 3.48 → -1.70 1.41 3.48", "O* -0.37 1.48 -2.00 → -0.40 1.49 -1.97", "O* -0.37 -1.49 -1.99 → -0.27 -1.37 -1.86", "O* 0.37 0.00 2.66 → 0.40 -0.04 2.76", "O 1.28 2.83 -0.20 → 1.34 2.89 -0.22", "Al 1.78 1.51 -1.40 → 1.75 1.49 -1.42", "O -2.58 2.98 -1.07 → -2.62 3.02 -1.10", "O -2.62 0.00 -1.06 → -2.63 -0.05 -1.06", "Al 1.78 -1.52 -1.40 → 1.67 -1.52 -1.35", "O 0.30 2.86 2.70 → 0.28 2.82 2.64", "O -1.22 4.38 0.97 → -1.24 4.35 0.97", "O -4.70 1.49 -0.21 → -4.66 1.49 -0.20", "Al 1.64 2.91 1.51 → 1.67 2.91 1.51", "O 2.64 1.53 1.88 → 2.64 1.49 1.85", "O 1.28 -2.84 -0.20 → 1.25 -2.91 -0.19", "O 1.71 0.00 -2.67 → 1.71 0.04 -2.69"]}, "run_times": ["r²SCAN single point, in the DFT code, 2 runs (101 atoms): 8 to 9 s each on 16 vCPUs (AMD EPYC).", "HSE06 single point, in the DFT code, 2 runs (101 atoms): 23 to 37 s each on 16 vCPUs (AMD EPYC).", "RPA+ single point on r²SCAN's orbitals, in the DFT code, 2 runs (101 atoms): 578 to 649 s each on 32 vCPUs (AMD EPYC).", "RPA+ single point on HSE06's orbitals, in the DFT code, 2 runs (101 atoms): 712 to 773 s each on 32 vCPUs (AMD EPYC).", "CCSD(T) within RPA+ single point on HSE06's orbitals, in the DFT code, 2 runs (101 atoms): 3,957 to 5,184 s each on 60 vCPUs (Intel Xeon)."]}